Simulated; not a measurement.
{"formula": "RhZnSn", "space_group": "P4/nmm", "property": "optical response and colour of a metal", "method": {"name": "r²SCAN", "program": "dft", "known_error": "In our tests on 21 metals, its reflectance near 633 nm missed the measured one by 4 percentage points in the median, but by 19 to 28 in copper, TiN and AuAl₂, and in an earlier test by 38 in VN."}, "notes": ["The spectrum is that of independent particles, without local fields or spin–orbit coupling. The free electrons' damping isn't calculated, but taken as 0.1 eV. The transitions between bands are smeared by 0.1 eV, and their lifetimes, which would smooth peaks and dips, are left out.", "A reflectance is a flat surface's at normal incidence, and the colour is that of its mirror reflection in daylight. They and ε are means over polarisations. The film is free-standing and has that mean ε, and the sunlight is AM1.5G. The sphere is far smaller than the wavelength, and a value for a range is a mean over photon energy. The dip is the lowest clear local minimum from 390 to 750 nm, and its place is only rough.", "The lowest plasmon is taken as the first energy at which ε₁ rises through zero with an ε₂ under 2, or under 5 if that zero is sharp. The strongest peak of energy loss can lie far higher. Over 8 eV ε₁ often grazes zero, so the plasmon can be many eV wide, and another zero could have counted. Its energy hasn't been tested against measurement."], "values": {"unscreened_plasma_energy_of_free_electrons_eV": 5.89, "least_unscreened_plasma_energy_over_polarisations_eV": 5.66, "polarisation_of_plasmon_and_onset": "none, as they are those of the mean ε", "lowest_plasmon_eV": 15.62, "interband_onset_eV": null, "reflectance_percent": {"450 nm": 39, "550 nm": 32, "633 nm": 45, "650 nm": 50}, "permittivity_at_633_nm": {"ε1": -2.1, "ε2": 6.9}, "dip_in_reflectance": {"wavelength_nm": 550, "reflectance_percent": 32}, "interband_ε2": {"0.5 eV": 25, "0.75 eV": 32, "1 eV": 42, "1.25 eV": 24, "1.5 eV": 11, "2 eV": 6.5, "3 eV": 13, "5 eV": 11}, "plasmonic_quality_−ε1/ε2_at_633_nm": 0.31, "colour_CIELAB": {"L*": 66, "a*": 10, "b*": -5, "C*": 11}, "sunlight_absorbed_by_an_opaque_piece_percent": 40, "daylight_through_a_10_nm_film_percent": 47, "width_of_hyperbolic_range_eV": 0.0, "absorption_of_a_small_sphere_in_water_um2_per_um3": {"400 to 700 nm": 19, "700 to 1350 nm": 5.8}, "mean_interband_ε2_from_800_to_2500_nm": 28}, "structure": {"origin_choice": 2, "cell": {"a": 3.636, "c": 7.626}, "sites": [["Rh", "2c", 0.25, 0.25, 0.2578], ["Zn", "2a", 0.75, 0.25, 0], ["Sn", "2c", 0.25, 0.25, 0.6295]], "relaxed_in": "r²SCAN", "starting_structure": "a calculated one from the Alexandria database"}, "ground_state": {"method": "r²SCAN", "program": "dft", "energy_above_hull_meV_per_atom": 78, "magnetic_order": "none"}, "notes_on_the_results": {"notes": ["The free electrons' plasma energy is 5.89 eV (6.0 across c and 5.7 along c). The mean ε₁ first rises through zero at 2.06 eV, but with an ε₂ of 7.1 that is too damped to count as a plasmon. The lowest zero that is sharp, or has little loss, is the plasmon at 15.62 eV.", "Up to 8 eV, the mean ε₂ of the transitions between bands has local peaks of 42 at 1.0 eV and 17 at 3.6 eV. It is already over 1 at 0.3 eV, the lowest energy that is looked at, so no onset is given. A clear window, in which it stays under 1 just above the plasmon, is looked for only where the plasmon lies under 5 eV.", "At 633 nm, depending on the polarisation, it reflects 48% across c and 39% along c, a contrast of 9 points.", "Between 0.5 and 5 eV, a small sphere of it in water absorbs with its most prominent peak at 1.95 eV, where its cross-section for each volume is 29 μm² per μm³ and ε is −3.2 + 6.6i for the polarisation that absorbs most. By 5 eV that cross-section has risen further, to 47. The sphere's plasmon needs ε₁ near −3.5 and a small ε₂.", "From 3.80 eV to 4.61 eV, ε₁ is negative for one polarisation and positive for another, and that is the widest of several such stretches. But to count as hyperbolic it has to be larger in size than ε₂ in both, and no such range is 0.05 eV wide. Within that stretch it comes nearest at 4.16 eV, where ε is −2.6 + 13i across c and 2.9 + 11i along c."]}, "run_times": {"this_property": ["r²SCAN single point with independent-particle optics (6 atoms, 576 k-points, 87 bands, k·p interpolation between the k-points): 76 s on 4 vCPUs (AMD EPYC)."]}}